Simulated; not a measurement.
{"formula": "NaCa2RuO6", "space_group": "P2_1/c", "property": "relaxed structure and formation energy", "method": {"name": "r²SCAN", "program": "dft", "known_error": "On oxides and halides in our tests, it missed measured formation enthalpies by 0.07 eV per atom and volumes by 1% on average. Its competing phases and elements may have used any of our builds. Put on one zero, their energies agreed within 0.13 meV per atom in nine of ten, but about one magnetic run in fifty ended in another state."}, "notes": ["A learned potential took the relaxation's first steps, and DFT finished it. No distortion of lower symmetry was looked for, except any that an order of spins or orbitals brings, so the crystal may be unstable against one.", "The hull is built from a list of measured and predicted phases of these elements, in the same method. Most of those were relaxed by a learned potential and then loosely by DFT, which in a few left the potential's cell as it was.", "In our tests the cohesive energies of 22 transition metals missed by 0.4 eV per atom on average, and a compound carries its elements' errors in proportion.", "The states at the Fermi level are averaged over about 0.1 eV.", "A label such as O1 counts that element's sites, in the structure's order.", "The formation energy is relative to bcc Na, fcc Ca, hcp Ru and O₂ molecules.", "Our list of phases has no other structure of this formula, so none was compared.", "Without a U, r²SCAN can turn an insulating oxide or halide with moments into a metal.", "The calculation leaves out spin–orbit coupling, which is strong on Ru, and can change or remove the moments, and with them the order and any gap.", "r²SCAN can give a metal moments that are too large, or that the real one lacks, and can choose the wrong order."], "values": {"formation_energy_eV_per_atom": -2.0, "energy_above_hull_meV_per_atom": 57, "cohesive_energy_eV_per_atom": 4.86, "band_gap_eV": 0.0, "states_at_fermi_level_per_eV_per_atom": 0.33, "unenhanced_sommerfeld_coefficient_mJ_per_K2_per_mol_of_atoms": 0.77, "density_g_per_cm3": 4.07, "volume_Å3_per_atom": 12.25, "magnetic_order": "ferromagnetic", "kind_of_order_is_decided_in_this_method": true, "net_moment_μB_per_formula_unit": 1.0, "dimensions_of_bonding": 3, "is_polar": false, "nearest_neighbours_Å": {"Ru–O": 1.87, "Na–O": 2.26, "Ca–O": 2.3}, "neighbours": {"Na": "6 O (2 at 2.26, 2 at 2.27 and 2 at 2.34 Å) [NaO₆ octahedron, angles 84 to 96°]", "Ca": "8 O at 2.30 to 2.90 Å [1 more O at 3.32 Å]", "Ru": "6 O (2 at 1.87 and 4 at 1.89 Å) [RuO₆ octahedron]", "O1": "1 Ru at 1.89 Å, 1 Na at 2.26 Å and 3 Ca (1 at 2.32, 1 at 2.60 and 1 at 2.64 Å)", "O2": "1 Ru at 1.87 Å, 1 Na at 2.34 Å and 3 Ca (1 at 2.39, 1 at 2.50 and 1 at 2.90 Å)", "O3": "1 Ru at 1.89 Å, 1 Na at 2.27 Å and 2 Ca at 2.30 and 2.33 Å"}, "shortest_distances_of_other_pairs_Å": {"Na–Ca": 3.11, "Ca–Ru": 3.2, "Ca–Ca": 3.81, "Na–Ru": 3.9}, "lowest_mixture_of_other_formulas": [{"formula": "NaCa3RuO6", "space_group": "R-3c", "share_of_atoms": 0.55, "formation_energy_eV_per_atom": -2.463, "structure_is_from": "the Materials Project"}, {"formula": "Ca4Ru2O9", "space_group": "P2_1/c", "share_of_atoms": 0.188, "formation_energy_eV_per_atom": -2.36, "structure_is_by_analogy": true}, {"formula": "Na2RuO4", "space_group": "P2_1/c", "share_of_atoms": 0.175, "formation_energy_eV_per_atom": -1.469, "structure_is_from": "the Materials Project"}, {"formula": "O2", "space_group": "C2/m", "share_of_atoms": 0.087, "formation_energy_eV_per_atom": -0.028, "structure_is_from": "the Materials Project"}], "energy_above_that_mixture_meV_per_atom": 57}, "structure": {"cell": {"a": 5.418, "b": 5.793, "c": 9.394, "beta": 123.8}, "sites": [["Na", "2a", 0, 0, 0], ["Ca", "4e", 0.2194, 0.0734, 0.7414], ["Ru", "2d", 0.5, 0, 0.5], ["O", "4e", 0.1635, 0.1712, 0.45], ["O", "4e", 0.2746, 0.7289, 0.4306], ["O", "4e", 0.3928, 0.0497, 0.274]], "relaxed_in": "r²SCAN", "before_relaxation": {"source": "a calculated one from the Alexandria database", "space_group": "P2_1/c", "cell": {"a": 5.498, "b": 5.872, "c": 9.576, "beta": 124.1}, "sites": [["Na", "2a", 0, 0, 0], ["Ca", "4e", 0.22, 0.0709, 0.7419], ["Ru", "2d", 0.5, 0, 0.5], ["O", "4e", 0.1641, 0.1726, 0.4484], ["O", "4e", 0.266, 0.7285, 0.4245], ["O", "4e", 0.3994, 0.055, 0.2764]]}}, "notes_on_the_results": {"notes": ["Through its 6 O, Na shares faces with 2 Ca, edges with 4 Ca, and corners with 2 Ca and 6 Ru. Through its 8 O, Ca shares faces with 1 Na and 1 Ru, edges with 2 Na, 4 Ca and 2 Ru, and corners with 1 Na, 6 Ca and 1 Ru. Through its 6 O, Ru shares faces with 2 Ca, edges with 4 Ca, and corners with 6 Na and 2 Ca."]}, "run_times": {"relaxation_and_ground_state": ["The learned potential PET-MAD, first guess at the structure, which DFT may not use (20 atoms): 14 s on 4 vCPUs (AMD EPYC).", "r²SCAN single point (20 atoms, 36 k-points, spin-polarised): 30 s on 4 vCPUs (Intel Xeon).", "r²SCAN single point, 19 runs: from 6 s (20 atoms, 120 k-points, light settings) to 4.3 min (40 atoms, 240 k-points, spin-polarised) on 16 vCPUs (Intel Xeon), summing to 20 min.", "r²SCAN relaxation, 4 runs (spin-polarised): from 34 s (40 atoms, 45 k-points, 5 steps) to 3.0 min (40 atoms, 80 k-points, 5 steps) on 16 vCPUs (Intel Xeon), summing to 6.5 min.", "r²SCAN single point with band energies, 3 runs (20 atoms, 480 k-points, spin-polarised): from 36 s (bands at 10 k-points) to 2.3 min (bands at 272 k-points) on 16 vCPUs, summing to 4.2 min.", "Together these used 8.2 vCPU-hours."]}}